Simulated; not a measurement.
{"material": "amorphous In₇₇Zn₁₃Ge₁₀ oxide", "nominal_atomic_percent": {"Ge": 4.02, "In": 30.99, "O": 59.76, "Zn": 5.23}, "how_its_cells_were_made": "The learned potential PET-MAD-S 1.6 cooled 6 melts of about 99 atoms (starting temperature 3100 to 3500 K) at 67 to 230 K/ps, with its pressure corrected to DFT's, to 45% of their starting temperature, and then to 300 K in a few ps. VASP, in r²SCAN+rVV10 without spin, then relaxed each glass's atoms and volume at 0 K. Springs kept the hot anions from pairing. So fast a quench leaves more disorder than a real glass has, and the composition may really crystallise or unmix.", "cell": "Number 3 of 6. One cell's values scatter about the glass's.", "atoms_in_the_cell": {"Ge": 4, "In": 30, "O": 58, "Zn": 5}, "structure": {"method": "A learned potential's quench, last relaxed in r²SCAN+rVV10 by our DFT code.", "cubic_cell_side_angstrom": 10.805, "positions_angstrom": {"Ge": [[3.13, 8.74, 9.31], [10.25, 3.22, 5.4], [2.12, 0.69, 2.45], [8.42, 9.83, 10.05]], "In": [[5.3, 5.46, 6.48], [4.0, 2.26, 4.9], [5.66, 6.01, 3.1], [6.48, 0.44, 2.11], [2.47, 5.94, 8.1], [2.94, 2.89, 8.34], [7.15, 2.91, 4.3], [5.98, 3.89, 9.18], [10.46, 7.19, 10.57], [0.69, 0.3, 9.7], [10.66, 6.31, 5.71], [7.83, 7.79, 5.4], [8.07, 8.38, 2.21], [3.96, 8.66, 2.25], [4.39, 0.84, 10.61], [5.53, 10.09, 5.0], [8.87, 1.33, 7.59], [2.33, 6.19, 0.95], [5.51, 7.09, 10.48], [0.52, 8.63, 3.26], [9.88, 5.35, 2.69], [2.63, 8.19, 5.76], [1.53, 3.21, 0.97], [10.49, 9.01, 7.2], [6.08, 9.41, 8.07], [4.75, 3.45, 1.64], [10.5, 4.16, 8.96], [9.48, 1.85, 1.22], [2.42, 5.28, 4.06], [8.95, 0.11, 4.39]], "O": [[2.86, 9.31, 7.53], [7.54, 9.82, 0.75], [3.96, 8.95, 4.32], [2.56, 0.96, 4.09], [7.84, 1.44, 5.74], [1.05, 7.29, 7.18], [7.12, 9.58, 3.72], [4.74, 10.39, 1.5], [4.0, 7.27, 8.74], [0.7, 4.46, 5.18], [0.66, 7.34, 1.57], [9.4, 6.97, 4.03], [5.3, 0.26, 6.83], [0.61, 1.53, 2.01], [8.19, 1.45, 2.82], [1.42, 4.17, 7.88], [3.7, 3.77, 3.52], [7.52, 2.65, 8.49], [0.23, 2.59, 10.25], [4.55, 9.85, 9.47], [10.69, 0.26, 7.76], [9.26, 3.9, 1.27], [3.37, 6.11, 5.91], [3.64, 6.48, 2.69], [6.05, 8.43, 6.31], [5.92, 1.99, 0.73], [10.57, 1.56, 4.95], [9.6, 0.33, 10.58], [5.61, 3.36, 5.85], [2.01, 9.78, 2.18], [1.1, 4.76, 2.32], [1.35, 7.06, 4.37], [3.59, 7.84, 0.3], [3.09, 1.73, 1.37], [8.88, 9.56, 5.97], [9.81, 3.23, 7.11], [1.22, 5.93, 9.95], [9.66, 9.7, 2.8], [9.21, 5.59, 9.64], [1.51, 9.14, 9.87], [8.82, 6.68, 1.27], [6.08, 5.09, 0.11], [2.56, 1.06, 9.38], [6.59, 5.57, 8.05], [4.14, 4.58, 8.15], [7.7, 10.62, 8.66], [7.04, 8.1, 9.47], [4.85, 2.1, 8.9], [2.75, 1.74, 6.55], [6.05, 7.58, 1.8], [9.64, 8.7, 9.4], [0.92, 9.53, 5.35], [9.04, 3.97, 4.35], [5.59, 1.23, 3.95], [6.56, 6.15, 4.91], [6.41, 4.14, 2.74], [3.26, 4.31, 0.43], [9.15, 7.07, 6.91]], "Zn": [[6.19, 1.95, 7.19], [1.33, 0.6, 5.66], [7.99, 5.06, 0.41], [8.07, 6.67, 8.46], [3.51, 0.28, 7.64]]}}, "density": {"method": "The volume that VASP's r²SCAN+rVV10 gave after the learned potential's quench.", "known_error": "It was 4% from the measured density (root mean square) in 45 oxide glasses and dense films.", "g_per_cm3": 6.57}, "thermal_conductivity": {"method": "Calculated by the harmonic theory of Allen and Feldman, in r²SCAN+rVV10 without spin, by our plane-wave PAW DFT code. That relaxed the cell's atoms again at its volume, to 0.003 eV/Å, and found its force constants by perturbation theory, at 500 eV and Γ. They were interpolated to 4×4×4 wavevectors, with the long-ranged forces of the Born charges. A mode's diffusivity sums its couplings to the others by the heat flux, and we gave that sum's delta function a Gaussian's standard deviation of 1 meV, which is four spacings of the lower half of the modes. The modes have Bose–Einstein statistics, and the structure is frozen at every temperature. Anharmonicity, the long free paths of sound waves, any electrons' heat and a film's interfaces are left out.", "known_error": "It usually reads low, and it failed its check on films. For about 55 bulk oxide glasses at room temperature, it gave a median 0.8 of the measured value, and 0.65 to 1.1 for eight in ten. About a quarter of those were measured as diffusivities, which we multiplied by our own heat capacities. For 19 oxide and nitride films the median was 0.8 too, but that range was 0.5 to 1.6, and it predicted the changes between one laboratory's films no better than assuming none. In–Zn and In–Ga–Zn oxides read 0.45 to 0.75, and no oxide of Hf or Zr could be checked. Other temperatures are nearly unchecked, and the cold values can be much lower still, as Si₃N₄'s was at 100 K.", "cautions": ["Some of these results are doubtful; see the notes after them."], "at_300_k_w_per_m_k": 0.785, "along_x_y_and_z_at_300_k_w_per_m_k": [0.779, 0.808, 0.768], "by_temperature_w_per_m_k": {"100 K": 0.473, "150 K": 0.602, "200 K": 0.688, "250 K": 0.746, "300 K": 0.785, "400 K": 0.832, "500 K": 0.857, "600 K": 0.872}, "notes_on_the_results": {"cautions": ["In this cell, the Bragg reflections are near or over our limit for a glass, so there may be some crystalline order.", "In this cell, some interpolated modes away from Γ are imaginary, and are left out."]}}, "dielectric_response": {"method": "Perturbation theory in r²SCAN+rVV10 by our DFT code, on a shifted 2×2×2 mesh, with the ions' part from the harmonic modes at Γ. One soft mode can dominate that part in a cell.", "known_error": "These weren't themselves checked against measurements. In 356 oxide cells both constants were a median 2% above those of a method in VASP, whose static constant erred by about 25% against measured oxides. That one was 1.6 to 1.8 times too high for five of nine films with much La or Zr, and only 0.4 to 0.6 of the four highest measured constants, those of Nb₂O₅, SrTa₂O₆, LaLuO₃ and a bismuth borate.", "electronic_dielectric_constant": 4.44, "static_dielectric_constant": 16.8, "mean_born_charges_e": {"Ge": 3.53, "In": 3.25, "O": -2.11, "Zn": 2.18}}, "notes_on_the_results": {"remarks": ["1 of the 6 melts showed Bragg peaks at first, and ended amorphous only when cooled again, faster."]}, "run_times": ["r²SCAN+rVV10 relaxation, perturbation theory with a field and Allen–Feldman sums in our DFT code (97 atoms): 603 s on 16 vCPUs (AMD EPYC)."]}